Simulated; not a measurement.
{"formula": "ZnSnP14", "space_group": "Pnma", "property": "point defect", "of": {"defect": "Se on P's site", "site": ["P", "8d", 0.1434, 0.0523, 0.1242]}, "method": {"name": "HSE06 supercell at one k-point, with the atoms held where r²SCAN left them after a search in PBEsol, and corrected for its size", "program": "VASP 6.6.1, with our DFT code for the band gap and the permittivities, and pydefect 0.10.1 for the correction", "known_error": "Twenty donors' levels were 0.13 eV from measured ones on average, but the eight deeper than 0.1 eV were 0.3 off and the worst 1.2."}, "notes": ["VASP then ran HSE06 on three of the defect's structures and on the perfect cell, with the atoms held. Those are the states that were stable in r²SCAN or might become so, and the hybrid hasn't tested any other charge. The valence-band top is the perfect cell's highest level, moved by r²SCAN's step from its k-point to the true top, and the gap of 1.9 eV is HSE06's by our DFT code. These values leave out spin–orbit coupling, which hardly changes the ground state's gap.", "Only the nearest neighbours are listed, so longer bonds may be left out.", "The remaining notes are on the crystal's structure and ground state.", "The gap in r²SCAN is typically 20 to 30% too narrow, by our tests."], "values": {"host_band_gap_eV": 1.89, "stable_charges": [1, -1], "further_charges_may_be_stable": true, "transition_levels": [{"charges": "+1/-1", "above_valence_band_eV": 1.44, "below_conduction_band_eV": 0.45}]}, "structure": {"cell": {"a": 12.928, "b": 9.809, "c": 10.717}, "sites": [["Zn", "4c", 0.1728, 0.25, -0.0061], ["Sn", "4c", 0.3252, 0.25, 0.5936], ["P", "4c", 0.0262, 0.25, 0.8453], ["P", "4c", 0.0951, 0.25, 0.3946], ["P", "4c", 0.3168, 0.25, 0.8468], ["P", "4c", 0.4516, 0.25, 0.2228], ["P", "8d", 0.0239, 0.5776, 0.8521], ["P", "8d", 0.0573, 0.0825, 0.7135], ["P", "8d", 0.0874, 0.5773, 0.4101], ["P", "8d", 0.1434, 0.0523, 0.1242], ["P", "8d", 0.1869, 0.0785, 0.3204]], "relaxed_in": "r²SCAN", "starting_structure": "a calculated one from the Materials Project"}, "ground_state": {"method": "r²SCAN", "program": "our DFT code", "energy_above_hull_meV_per_atom": 0, "magnetic_order": "none"}, "notes_on_the_results": {"notes": ["Charges from +1 to −1 were calculated, in a supercell of 64 atoms whose images lie 9.8 Å apart. There, at one mean-value k-point, away from Γ, VASP relaxed 14 defect structures with PBEsol, and then, with r²SCAN, the best at each charge that the defect held. A relaxation stops, often at its first step in the second functional, once it is predicted to gain under 4 meV more in the first or 8 meV in the second, and that gain is counted. One that runs out of steps may have up to 50 meV left. The size correction (after Kumagai and Oba) uses a static permittivity of 9 to 29 by axis. Of three sites it is on the one that is lowest at a charge of +1, by 0.25 and 0.74 eV in PBEsol. Its other charges were started only there, and on another site its levels may differ. Of the nine sites that P has, only three were calculated.", "As the Fermi level rises through the gap, the defect's charge goes from +1 to −1. (+1/−1) lies 1.44 eV above the valence-band top and 0.45 eV below the conduction-band bottom. It takes more than one electron at once, but there the charge 0 lies 0.05 eV higher, so near that a negative U isn't shown.", "Counting from the valence-band top, the study from r²SCAN's energies, in the same gap, has (+1/0) at 1.33 eV; (0/−1) at 1.38 eV.", "At a charge of +1, it has 2 P at 2.31 Å and 1 Zn at 2.64 Å, where P had 2 P at 2.19 Å and 1 Zn at 2.42 Å. At a charge of −1, it has 1 P at 2.33 Å and 1 Zn at 2.44 Å, where P had 2 P at 2.19 Å and 1 Zn at 2.42 Å (of which 1 P is now 3.35 Å away), and lies 0.9 Å off the site."]}, "run_times": {"this_property": ["Our DFT code, r²SCAN single point (64 atoms, 8 k-points): 13 s on 16 vCPUs (AMD EPYC).", "Our DFT code, HSE06 single point with band energies (64 atoms, 4 k-points, bands at 1 k-point): 4.7 min on 32 vCPUs (AMD EPYC).", "Our DFT code, r²SCAN single point with band energies (64 atoms, 3×3×3 k-mesh, bands at 4 k-points): 23 s on 16 vCPUs (AMD EPYC).", "Our DFT code, r²SCAN DFPT Γ-point phonons, permittivity and Born charges with their ground state (64 atoms, 24 k-points, further k-points of its own for the field's response): 15 min on 16 vCPUs (AMD EPYC).", "Our DFT code, r²SCAN DFPT Γ-point phonons with their ground state (64 atoms, 72 k-points): 50 min on 16 vCPUs (AMD EPYC).", "pydefect, finite-size charge corrections, 15 runs: 2 to 4 s each on 4 vCPUs (AMD EPYC), summing to 43 s.", "Its runs, timed or not, include those on the perfect crystal, and the semilocal search for the defect's structures."]}}